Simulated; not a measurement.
{"step": "CHCHCHC* + O* → CCHCHC* + OH*", "face": "Rh(100)", "about": "Part of a network of reactions for the thermal atomic layer deposition of Rh on itself. The slab was cut from the crystal at rev-vdW-DF2's lattice (a = 3.811 Å), and is 7.6 Å thick, with its lowest 60% of atoms held. In rev-vdW-DF2 its surface energy is 14% above that of the lowest face that was tried, (111). In rev-vdW-DF2's tests of this slab with Cl, CO and an adatom, a finer k-mesh than the energies' moved an energy of adsorption by up to 0.01 eV (0.6%), a wider cell (where the site was the same) by 0.007 eV (0.4%), and more held layers by 0.02 eV (1.1%), where the percentages are of those energies' mean size.", "method": "Plane-wave PAW DFT in our DFT code. rev-vdW-DF2 made the structures and vibrations, from starts that learned potentials proposed, and r²SCAN+rVV10, optB88-vdW and RPBE are single points on those structures. optB88-vdW is close kin to rev-vdW-DF2, so their agreement shows little, and RPBE has no dispersion, so it binds large fragments too weakly. A star marks what is adsorbed. Each fragment is alone in its cell on a clean face, where a film that grows is crowded and rough. Energies are electronic, with no zero-point energy unless they say so. The slab is Rh80, with its lowest 48 atoms held, in a cell of 1.16 nm² by 25 Å, with a dipole correction. Its k-mesh is 2×2 shifted for structures and 3×3 for energies, which are extrapolated from a Gaussian smearing of 0.2 eV. Each energy had a search for lower electronic states. rev-vdW-DF2's also tested for a magnet, and the other methods have spin only where it found one. Wavenumbers are with the slab held still, so by the reduced mass the stretch of a bond to one of its atoms is too low, by up to about half where that atom is much the lighter. Reactants and products are each at their lowest found, and apart, from runs that aren't among those timed here. Atoms count as bonded within 1.22 times the sum of their covalent radii plus 0.1 Å, and hollows of different stacking aren't told apart.", "search": "The learned potential PET-MAD began 18 scans and 40 guesses with the bonds half made, and refined the lowest, which it also tried at 24 other places. Another learned potential climbed from 32 copies of the lowest tops. DFT tried 2 of the lowest paths, and a lower one may exist. Moves between sites and conformers are taken to be faster than the step. One calculator jumped between all these structures, which is the likely cause of any warning on its trajectory's energy.", "known_errors": ["Against 15 barriers of small molecules on Ru, Rh, Ir and NiAl, derived from measurements (three are those of functionals that match molecular beams, one of them RPBE), the mean absolute error was 0.41 eV (46% of the mean size) in rev-vdW-DF2, 0.50 (55%) in r²SCAN+rVV10, 0.35 (39%) in optB88-vdW and 0.16 (18%) in RPBE. On average rev-vdW-DF2 put the 7 from the gas 0.56 eV (77%) too low, the 5 splittings on the surface 0.29 eV (31%) too low and the 3 recombinations 0.28 eV (22%) too high. In rev-vdW-DF2, 29 differences between them of over 0.2 eV (0.87 on average) were 58% off, and 86% had the right sign. So rev-vdW-DF2 missed our pass mark (0.2 eV and 25%, with differences under 50% off and 85% right in sign). RPBE met it. Trends between faces are barely tested. No measured case had a halogen, a precursor or a large ligand, or was on Mo or a silicide.", "A random 162 steps were searched again on PET-MAD alone, about three times as hard and from another seed. In rev-vdW-DF2 its top was over 0.1 eV lower (about 14% of a typical barrier) in 24, and that much higher in 11. Only 10 of the lower ones were converged saddles that lead to the products, and those were at most 0.5 eV lower.", "As a test of the program alone, VASP made r²SCAN+rVV10 single points on the same structures for 1099 steps of smaller fragments without spin. Its barriers differed from our DFT code's by a mean 0.004 eV (0.6% of their mean size), and by at most 0.03."], "outcome": "The top is a saddle that was converged on DFT's forces, with a negative curvature along its mode. DFT relaxations from its two sides gave the structures before and after it. Those could stop at 0.05 eV/Å, so either may be a shelf and no true minimum.", "top_above_the_reactants_eV": {"rev-vdW-DF2": 0.85, "r²SCAN+rVV10": 0.96, "optB88-vdW": 0.87, "RPBE": 0.84, "range": "0.12 eV, 14% of their mean size (0.11 eV without RPBE)"}, "reaction_energy_eV": {"rev-vdW-DF2": -0.44, "r²SCAN+rVV10": -0.49, "optB88-vdW": -0.39, "RPBE": -0.51, "range": "0.12 eV, 26% of their mean size (0.10 eV without RPBE)", "signs": "agree"}, "rates": {"about": "By transition-state theory, at kT/h over the highest in free energy of the top and the two sides, with no tunnelling, diffusion or count of equivalent paths. Where two fragments meet, a constant is per site, and is to be multiplied by both coverages. The adsorbate's atoms vibrate harmonically on a rigid slab, with imaginary modes and those under 50 cm⁻¹ raised to that, which understates the entropy of what is loosely bound.", "°C": [200, 300, 400], "forward": {"rev-vdW-DF2_zero_point_change_to_the_top_eV": -0.11, "rev-vdW-DF2_prefactor_over_the_top_at_300_°C_per_s": "4.5e+12", "log10_rate_constant_per_s": {"rev-vdW-DF2": [4.7, 6.1, 7.1], "r²SCAN+rVV10": [3.5, 5.1, 6.3], "optB88-vdW": [4.5, 6.0, 7.0], "RPBE": [4.8, 6.2, 7.2], "range": [1.3, 1.1, 0.9], "range_without_RPBE": [1.2, 1.0, 0.8]}}, "backward": {"rev-vdW-DF2_zero_point_change_to_the_top_eV": -0.14, "rev-vdW-DF2_prefactor_over_the_top_at_300_°C_per_s": "3.5e+12", "log10_rate_constant_per_s": {"rev-vdW-DF2": [0.2, 2.4, 3.9], "r²SCAN+rVV10": [-1.4, 1.0, 2.8], "optB88-vdW": [0.7, 2.7, 4.2], "RPBE": [-0.3, 1.9, 3.5], "range": [2.1, 1.7, 1.4], "range_without_RPBE": [2.1, 1.7, 1.4]}}}, "in_rev-vdW-DF2": {"apart": {"CHCHCHC*": "C to 4 Rh; C to 1 Rh (×2); C to 2 Rh", "O*": "O to 4 Rh", "CCHCHC*": "C to 4 Rh (×2); C to 1 Rh (×2)", "OH*": "O to 2 Rh"}, "along_the_path": {"before": {"eV_against_the_top_on_the_structures_mesh": -0.74, "parting_C6–H7_Å": 1.11, "forming_H7–O8_Å": 2.67, "bonded": "C to 4 Rh; C to 1 Rh (×2); C to 2 Rh; O to 2 Rh"}, "top": {"eV_against_the_top_on_the_structures_mesh": 0.0, "parting_C6–H7_Å": 1.35, "forming_H7–O8_Å": 1.34, "bonded": "C to 4 Rh; C to 1 Rh (×2); C to 2 Rh; O to 2 Rh"}, "after": {"eV_against_the_top_on_the_structures_mesh": -1.27, "parting_C6–H7_Å": 3.3, "forming_H7–O8_Å": 0.98, "bonded": "C to 4 Rh (×2); C to 1 Rh (×2); O to 2 Rh"}}, "at_the_top": {"bonds_to_the_slab_Å": {"C1–Rh(s)": [2.1, 2.1, 2.13, 2.13], "C2–Rh(s)": [2.19], "C4–Rh(s)": [2.48], "C6–Rh(s)": [1.98, 2.0], "O8–Rh(s)": [1.97, 1.98]}, "own_bonds_Å": {"C1–C2": 1.45, "C2–H3": 1.09, "C2–C4": 1.43, "C4–H5": 1.1, "C4–C6": 1.44, "C6–H7": 1.35}, "bader_charge_e": -1.17, "bader_charges_e": {"C1": -0.4, "C2": -0.05, "H3": 0.07, "C4": -0.06, "H5": 0.07, "C6": -0.38, "H7": 0.39, "O8": -0.81}, "work_function_eV": {"clean": 5.37, "with_it": 5.08}, "d_band_centre_of_the_bonded_atoms_when_clean_eV": -1.69, "largest_move_of_a_slab_atom_Å": 0.19, "wavenumbers_cm-1": "1559i 127 224 282 309 366 396 414 437 489 496 523 715 778 860 948 1012 1076 1115 1219 1285 1320 3028 3052", "structure_Å": "C1 0.00 0.00 1.00; C2 -0.54 -0.78 2.10; H3 -1.24 -0.37 2.83; C4 -0.13 -2.15 2.18; H5 -0.62 -2.82 2.90; C6 1.03 -2.58 1.43; H7 2.34 -2.67 1.71; O8 3.67 -2.69 1.48; Rh(s) 1.34 -1.29 -0.04; Rh(s) 1.33 1.33 0.07; Rh(s) -1.39 -1.40 0.18; Rh(s) -1.33 1.33 0.06; Rh(s) 1.25 -4.05 0.09; Rh(s) 4.01 -1.32 0.10; Rh(s) 4.01 -4.08 0.12"}}, "run_times": ["a search for a fragment's poses with the learned potential PET-MAD (87 atoms): 563 s on 16 vCPUs (Intel Xeon).", "a search for a step's saddles with the learned potential PET-MAD (88 atoms): 1,950 s on 16 vCPUs (AMD EPYC).", "rev-vdW-DF2 search for a saddle and its ends in our DFT code, with the learned potential PET-MAD choosing the steps, 2 runs (88 atoms): 1,007 to 1,986 s each on 16 vCPUs (Intel Xeon).", "rev-vdW-DF2 relaxation of a slab in our DFT code (80 atoms): 67 s on 16 vCPUs (Intel Xeon).", "rev-vdW-DF2 single point on a slab in our DFT code, with a search for lower electronic states, 3 runs (80 to 88 atoms): 36 to 624 s each on 16 vCPUs (AMD EPYC).", "r²SCAN+rVV10 single point on a slab in our DFT code, with a search for lower electronic states, 2 runs (80 to 88 atoms): 157 to 513 s each on 16 vCPUs (AMD EPYC, Intel Xeon).", "optB88-vdW single point on a slab in our DFT code, with a search for lower electronic states, 2 runs (80 to 88 atoms): 86 to 129 s each on 16 vCPUs (AMD EPYC, Intel Xeon).", "RPBE single point on a slab in our DFT code, with a search for lower electronic states, 2 runs (80 to 88 atoms): 110 to 153 s each on 16 vCPUs (Intel Xeon).", "searches for saddles and their ends with a learned potential, and not DFT (88 atoms): 6 s on one shared H100.", "rev-vdW-DF2 force constants of an adsorbate by finite differences in our DFT code, 2 runs (88 atoms): 585 to 871 s each on 16 vCPUs (AMD EPYC, Intel Xeon)."]}